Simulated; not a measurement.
{"formula": "TlCaLaCl6", "space_group": "P-31c", "property": "electric field gradients and quadrupole couplings", "method": {"name": "r²SCAN+rVV10", "program": "dft", "known_error": "In our tests on 74 crystals, 83 quadrupole couplings of various elements lay typically 10% from the measured ones, and within 25% four times in five, though small ones can be far off."}, "notes": ["The gradients are for atoms at rest. Vzz is the tensor's principal value of largest size. A coupling is the size of eQVzz/h, for the isotope's tabulated quadrupole moment Q (Stone, IAEA, INDC(NDS)-0833, 2021).", "Spin–orbit coupling is left out, which can move the gradients at and beside Tl. In our tests it moved some heavy elements' by next to nothing, and Bi's in Bi₂Se₃ by over half.", "We haven't compared a gradient at Tl with measurement, so the known error doesn't cover it.", "The remaining notes are on the crystal's structure and ground state.", "Without spin–orbit coupling, the gap in r²SCAN+rVV10 of a halide of Tl or Pb is typically about 10% too narrow.", "With spin–orbit coupling a gap in r²SCAN+rVV10 is usually too narrow, so it needn't be nearer the real one than the gap without."], "values": {"sites": {"Tl": {"Vzz_1e21_V_per_m2": 2.19, "asymmetry": 0.0}, "Ca": {"Vzz_1e21_V_per_m2": 0.26, "asymmetry": 0.0, "isotope": "43Ca", "quadrupole_coupling_size_MHz": 0.258, "highest_NQR_line_MHz": 0.055}, "La": {"Vzz_1e21_V_per_m2": 3.64, "asymmetry": 0.0, "isotope": "139La", "quadrupole_coupling_size_MHz": 18.1, "highest_NQR_line_MHz": 3.89}, "Cl": {"Vzz_1e21_V_per_m2": -2.95, "asymmetry": 0.25, "Vzz_axis": "at 79° to its shortest bond (to Ca)", "isotope": "35Cl", "quadrupole_coupling_size_MHz": 5.83, "highest_NQR_line_MHz": 2.95}}}, "structure": {"cell": {"a": 7.274, "c": 12.802}, "sites": [["Tl", "2b", 0, 0, 0], ["Ca", "2c", "1/3", "2/3", 0.25], ["La", "2d", "2/3", "1/3", 0.25], ["Cl", "12i", 0.0069, 0.3742, 0.1307]], "relaxed_in": "r²SCAN+rVV10", "starting_structure": "a calculated one from the Alexandria database"}, "ground_state": {"method": "r²SCAN+rVV10", "program": "dft", "energy_above_hull_meV_per_atom": 84, "magnetic_order": "none"}, "notes_on_the_results": {"notes": ["By Löwdin's projections, Cl's p orbital along the axis of Vzz holds 1.88 electrons, and the two across it 1.80 each on average. These counts move charge from anions to cations, so they compare only between sites with like neighbours, and to about 0.03 electron. In our tests an imbalance of under 0.2 electron followed the gradient poorly."]}, "run_times": {"this_property": ["r²SCAN+rVV10 single point with electric field gradients (18 atoms, 75 k-points): 21 s on 16 vCPUs (Intel Xeon).", "r²SCAN+rVV10 single point (18 atoms, 75 k-points): 8 s on 16 vCPUs (AMD EPYC).", "Together these used 7.7 vCPU-minutes."]}}